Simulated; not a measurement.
{"conductor": "IrAl (CsCl type)", "grain_boundary": "asymmetric 48.2° boundary (5 -7 1)/(-1 -1 1) (Σ15)", "series": ["Asymmetric high-angle grain boundaries in IrAl (CsCl type)", "The asymmetric 48.2° boundary (5 -7 1)/(-1 -1 1) (Σ15) in cubic conductors"], "method_of_the_energies": "Plane-wave PAW DFT in our DFT code, at 0 K, without vibrations or spin–orbit coupling. The periodic cell has 186 atoms, and two boundaries about 17 Å apart, which an inversion makes alike. r²SCAN relaxed its atoms (to 0.015 eV/Å, on a coarser mesh, and without the program's test for saddles) and its third vector. The energies are single points on a mesh of 28 k-points in the whole zone, in a single layer along the normal, with a Gaussian smearing of 0.15 eV extrapolated to none, and with the search for lower electronic states on. Those in PBEsol and RPBE are on r²SCAN's structures, scaled evenly to each method's own bulk volume. The plane waves fade out smoothly around 570 eV in r²SCAN, 450 eV in PBEsol and 450 eV in RPBE. The boundary's energy is the excess over the perfect crystal, on the same k-points in the plane, so that much of their error cancels.", "method_of_the_resistance": "Landauer transmission at zero bias between two semi-infinite perfect crystals, from plane-wave PAW DFT in our DFT code, in r²SCAN, PBEsol, LAK (the meta-GGA of Lebeda, Aschebrock and Kümmel) and PBEsol+SOC (with spin–orbit coupling), all on one structure. The junction's potential comes from a slab of 268 atoms, with about 15 Å or more of each crystal, k-points that span 38 Å or more, a Gaussian smearing of 0.1 eV and no search for lower electronic states. Each crystal's potential comes from a bulk run of its own. The plane waves fade out smoothly around 570 eV in r²SCAN, 330 eV in PBEsol, 570 eV in LAK and 330 eV in PBEsol+SOC. The conductance per area, G, is averaged over the electrons' energies at 300 K, with the atoms at rest, and is summed over 72 inequivalent k-points in r²SCAN, on a fixed mesh of 14×10. With G₁ and G₂ the perfect crystals' ballistic conductances, the specific resistance is 1/G − (1/G₁ + 1/G₂)/2, a formula that takes the arriving electrons' directions to be randomised. 1 fΩ m² is 10⁻¹⁵ Ω m². The junction is one boundary of the periodic cell, cut midway to the next on each side, and not relaxed again. The program's second, refined self-consistent run was left out.", "structure_found_by": "Learned potentials only proposed the structures. 4 independent searches, and one more from their best, made 22,816 trials on the learned NEP89 and PET-MAD-XS, many with annealing, that varied the grains' slide and the boundary's number of atoms, and exchanged unlike atoms, at the crystal's own composition. The learned PET-MAD ranked the best, and another learned potential annealed the lowest again. r²SCAN relaxed 11 candidates, and this is the lowest that ended soundly, as the relaxation's mesh ranked them. No larger repeat was tried, and the search kept the boundary to a layer about 10 Å thick.", "tests": "These tests began from our usual meshes, which have a single layer of k-points along the normal. We tested one randomly drawn high-angle boundary in each of nine conductors, in r²SCAN. Grains about 1.7 times as thick changed the energy by at most 3%. Outside MoSi2, they changed the resistance by 4% in Cu and by under 2% in the rest. In six, 18 Å of each crystal in place of 11, and a finer sum over k-points, each changed the resistance by under 1%. MoSi2's changed by 7% with a longer slab and by 2% with a finer sum. Searches twice as long, from other seeds, changed the energy by at most 1.9% for eight boundaries in elemental metals and eight in compounds, but two of their resistances by 5 and 9%. For one boundary each in CoAl, RhAl, IrAl, NiSi and NiSi2, 22 Å of each crystal in place of 15 changed the resistance by at most 0.4%, though a crystal's potential had strayed by up to 0.5 eV. On 15 ordered grain boundaries in 11 conductors, 25 Å of each crystal in the slab changed the resistance by at most 0.5%. As a second code, SIESTA with TBtrans repeated 21 of our smaller general boundaries and faults in PBEsol, on the same structures and by the same formula. Of those, 9 had guests, and all were drawn at random. Our DFT code's whole resistance differed from SIESTA's by a median 0.9%, and by at most 19%.", "lab_check": "We found no usable measurement of the resistance of a boundary or fault in such a compound. On elemental metals' clean boundaries this method missed its lab check, as in earlier studies, since real polycrystals resisted up to several times as much. These energies haven't been compared with measurements.", "geometry": {"chosen": "At random, from the boundaries with unlike planes on the two sides that fit a small periodic cell, are turned by over 15° and lie over 10° from a symmetric one, leaving out those near Σ3 to Σ11. It stands for a general boundary, but isn't a draw from a real film's.", "lower grain": {"plane": "(5 -7 1)", "along_x": "[-1 -1 -2]"}, "upper grain": {"plane": "(-1 -1 1)", "along_x": "[-1 -1 -2]"}, "disorientation_deg": 48.2, "that_smallest_equivalent_rotation's_axis_from_the_boundary's_normal_deg": 39, "sigma": 15, "largest_strain_of_either_grain_in_the_plane_percent": 0.0, "r²SCAN_lattice_constants_A": [2.994, 2.994, 2.994]}, "doubts": ["Some of these results are doubtful; see the notes after them."], "energy_J_m2": {"r²SCAN": 1.59, "PBEsol": 1.55, "RPBE": 1.34}, "resistance": {"r²SCAN": {"specific_resistance_fOhm_m2": 8.04, "conductance_per_fOhm_m2": 0.08868, "perfect_crystal's_ballistic_conductance_per_fOhm_m2": {"lower grain": 0.317, "upper grain": 0.302}, "percent_of_channels_reflected": {"lower grain": 72.0, "upper grain": 70.6}, "percent_that_must_reflect_for_want_of_a_channel_at_the_same_wavevector_of_this_cell": {"lower grain": 15.0, "upper grain": 11.0}, "change_in_the_resistance_on_every_other_k_point_percent": -6.1}, "PBEsol": {"specific_resistance_fOhm_m2": 7.36, "conductance_per_fOhm_m2": 0.0956, "perfect_crystal's_ballistic_conductance_per_fOhm_m2": {"lower grain": 0.33, "upper grain": 0.316}, "percent_of_channels_reflected": {"lower grain": 71.0, "upper grain": 69.7}, "percent_that_must_reflect_for_want_of_a_channel_at_the_same_wavevector_of_this_cell": {"lower grain": 13.0, "upper grain": 9.0}, "change_in_the_resistance_on_every_other_k_point_percent": -5.7}, "LAK": {"specific_resistance_fOhm_m2": 9.59, "conductance_per_fOhm_m2": 0.07654, "perfect_crystal's_ballistic_conductance_per_fOhm_m2": {"lower grain": 0.288, "upper grain": 0.287}, "percent_of_channels_reflected": {"lower grain": 73.5, "upper grain": 73.3}, "percent_that_must_reflect_for_want_of_a_channel_at_the_same_wavevector_of_this_cell": {"lower grain": 12.0, "upper grain": 12.0}, "change_in_the_resistance_on_every_other_k_point_percent": -8.5}, "PBEsol+SOC": {"specific_resistance_fOhm_m2": 8.47, "conductance_per_fOhm_m2": 0.08503, "perfect_crystal's_ballistic_conductance_per_fOhm_m2": {"lower grain": 0.308, "upper grain": 0.299}, "percent_of_channels_reflected": {"lower grain": 72.4, "upper grain": 71.6}, "percent_that_must_reflect_for_want_of_a_channel_at_the_same_wavevector_of_this_cell": {"lower grain": 13.0, "upper grain": 10.0}, "change_in_the_resistance_on_every_other_k_point_percent": -0.4}}, "its_range_across_methods_as_percent_of_their_mean": 26.6, "resistivity_that_one_such_boundary_across_a_line_every_10_nm_would_add_uOhm_cm": {"r²SCAN": 80.4, "PBEsol": 73.6, "LAK": 95.9, "PBEsol+SOC": 84.7}, "resistance_over_that_of_a_wall_that_scatters_every_electron_at_random": {"r²SCAN": 2.5, "PBEsol": 2.4, "LAK": 2.8, "PBEsol+SOC": 2.6}, "copper_by_the_same_methods": {"of": "the same boundary", "specific_resistance_fOhm_m2": {"r²SCAN": 0.229, "PBEsol": 0.229, "LAK": 0.236}, "this_one's_over_that": {"r²SCAN": 35, "PBEsol": 32, "LAK": 41}}, "another_form_of_this_boundary": {"about": "In r²SCAN, the highest form on which one of the searches ended, as the relaxation's mesh ranked them.", "energy_J_m2": 1.6, "specific_resistance_fOhm_m2": 7.94}, "the_boundary": {"about": "In r²SCAN, against the perfect crystal with as many atoms. An atom is disturbed if its dozen or so nearest neighbours lie, as a root mean square, over 0.26 Å from their places on either side, where one of the wrong element counts as missing.", "repeat's_area_A2": 77.6, "excess_volume_A3_per_A2": 0.49, "disturbed_atoms_per_nm2": 39.9, "thickness_of_their_layer_A": 6.5, "change_in_pairs_within_2.79_A_per_nm2": {"Al–Al": 5.2, "Al–Ir": -33.5, "Ir–Ir": 2.6}, "shortest_distances_A": {"Al–Al": {"here": 2.65, "in_the_bulk": 2.99}, "Al–Ir": {"here": 2.36, "in_the_bulk": 2.59}, "Ir–Ir": {"here": 2.57, "in_the_bulk": 2.99}}, "roomiest_hole's_distance_to_its_atoms_A": {"here": 2.2, "in_the_bulk": 1.67}}, "structure": {"repeat_in_the_plane_A": [[7.3328, 0.0, 0.0], [3.6664, 10.584, 0.0]], "lower_crystal": {"fills_the_heights_below_A": -0.086, "vectors_A": [[-7.3328, 0.0, 0.0], [3.6664, -10.584, 0.0], [-2.4443, -1.6934, 0.3457]], "atoms_A": [["Ir", 5.5, 5.292, 0.0], ["Al", 3.055, 6.139, -0.173]]}, "atoms_between_A": [["Ir", 5.5, 5.292, 0.0], ["Al", 7.952, 4.445, 0.156], ["Ir", 3.057, 3.601, 0.322], ["Al", 5.509, 2.75, 0.491], ["Ir", 7.959, 1.898, 0.678], ["Al", 3.062, 1.05, 0.847], ["Ir", 5.504, 0.207, 1.032], ["Al", 4.286, 9.943, 1.215], ["Ir", 6.723, 9.1, 1.401], ["Al", 9.166, 8.255, 1.583], ["Ir", 4.267, 7.418, 1.731], ["Al", 6.714, 6.564, 1.93], ["Ir", 9.161, 5.727, 2.073], ["Al", 4.271, 4.865, 2.236], ["Ir", 6.748, 4.009, 2.369], ["Al", 1.869, 3.186, 2.579], ["Ir", 4.286, 2.311, 2.701], ["Al", 6.741, 1.47, 2.923], ["Ir", 1.856, 0.616, 3.1], ["Al", 7.929, 10.346, 3.344], ["Ir", 10.407, 9.516, 3.44], ["Al", 5.501, 8.671, 3.74], ["Ir", 7.956, 7.828, 3.816], ["Ir", 5.492, 6.121, 4.07], ["Al", 3.07, 6.955, 4.072], ["Al", 7.987, 5.311, 4.38], ["Ir", 3.063, 4.43, 4.436], ["Al", 5.536, 3.605, 4.551], ["Ir", 8.0, 2.738, 4.754], ["Al", 3.108, 1.877, 5.006], ["Ir", 5.54, 1.03, 5.121], ["Al", 0.642, 0.175, 5.395], ["Ir", 6.785, 9.873, 5.658], ["Al", 9.233, 9.142, 5.731], ["Ir", 4.235, 8.211, 5.951], ["Al", 6.61, 7.328, 6.025], ["Ir", 9.179, 6.643, 6.321], ["Ir", 6.652, 4.854, 6.441], ["Ir", 4.372, 3.254, 6.695], ["Al", 1.802, 4.099, 6.824], ["Al", 6.824, 2.404, 6.891], ["Ir", 1.957, 1.485, 7.201], ["Al", 4.329, 5.822, 7.495], ["Al", 4.593, 0.921, 7.554], ["Al", 4.476, 9.88, 7.928], ["Al", 8.118, 8.012, 8.089], ["Ir", 3.22, 7.793, 8.756], ["Ir", 6.909, 5.814, 8.811], ["Ir", 6.857, 9.983, 8.873], ["Ir", 3.143, 3.634, 8.937], ["Ir", 6.844, 1.359, 9.004], ["Al", 5.675, 3.59, 9.302], ["Al", 1.978, 5.692, 9.533], ["Al", 5.65, 7.806, 9.556], ["Al", 9.328, 9.908, 9.628], ["Al", 1.964, 1.535, 9.705], ["Ir", 4.454, 5.679, 10.507], ["Ir", 4.44, 9.877, 10.582], ["Ir", 4.447, 1.485, 10.584], ["Ir", 8.115, 7.838, 10.59], ["Ir", 8.063, 3.61, 10.595], ["Al", 3.238, 7.781, 11.328], ["Al", 6.868, 5.696, 11.343], ["Al", 6.888, 9.955, 11.38], ["Al", 3.2, 3.589, 11.4], ["Al", 6.877, 1.486, 11.445], ["Ir", 1.998, 5.72, 12.26], ["Ir", 5.641, 3.592, 12.266], ["Ir", 5.676, 7.804, 12.268], ["Ir", 9.339, 9.917, 12.287], ["Ir", 1.986, 1.449, 12.293], ["Al", 4.441, 5.698, 13.064], ["Al", 8.091, 3.591, 13.087], ["Al", 4.44, 1.467, 13.093], ["Al", 4.441, 9.916, 13.112], ["Al", 8.11, 7.817, 13.12], ["Ir", 6.887, 5.699, 13.984], ["Ir", 3.228, 7.807, 13.988], ["Ir", 3.202, 3.583, 13.989], ["Ir", 6.886, 9.931, 13.999], ["Ir", 6.882, 1.461, 14.006], ["Al", 5.657, 3.582, 14.815], ["Al", 1.995, 5.696, 14.825], ["Al", 5.663, 7.812, 14.827], ["Al", 9.329, 9.928, 14.837], ["Al", 1.994, 1.467, 14.849], ["Ir", 4.441, 5.692, 15.695], ["Ir", 8.108, 7.813, 15.708], ["Ir", 8.102, 3.581, 15.707], ["Ir", 4.438, 1.466, 15.708], ["Ir", 4.44, 9.931, 15.713], ["Al", 6.883, 5.693, 16.553], ["Al", 3.218, 7.809, 16.558], ["Al", 3.217, 3.58, 16.565], ["Al", 6.882, 9.934, 16.571], ["Al", 6.883, 1.467, 16.576]], "upper_crystal": {"fills_the_heights_above_A": 16.997, "vectors_A": [[-3.6664, -2.1168, 0.0], [0.0, -4.2336, 0.0], [1.2221, 2.1168, 1.7284]], "atoms_A": [["Ir", 5.661, -0.654, 17.429], ["Al", 3.217, -0.654, 16.565]]}}, "notes_on_the_results": {"doubts": ["In r²SCAN, PBEsol, LAK and PBEsol+SOC: a crystal's potential in the slab strays from its bulk's by over 0.15 eV somewhere, so the slab may be too short."]}, "run_times": ["r²SCAN relaxation of the bulk, in our DFT code (2 atoms): 7 s on 16 vCPUs (AMD EPYC).", "search for the boundary's low forms, on the learned potentials NEP89, PET-MAD-XS and PET-MAD, 5 runs: 5,454 to 5,484 s each on 32 vCPUs (AMD EPYC, Intel Xeon).", "anneals by molecular dynamics, and relaxations with a learned potential, and not DFT, 3 runs (174 to 192 atoms): 219 to 365 s each on one shared H100.", "r²SCAN relaxation of a form of the boundary, in our DFT code, 11 runs (184 to 196 atoms): 12 to 15 s each on one H100.", "r²SCAN single points of the grains' perfect crystals, in our DFT code, 2 runs (2 atoms): 7 to 13 s each on one H100.", "r²SCAN single point of the bicrystal, in our DFT code, 2 runs (186 to 192 atoms): 78 to 80 s each on one H100.", "PBEsol relaxation of the bulk, in our DFT code (2 atoms): 7 s on one H200.", "PBEsol single point of the bicrystal, in our DFT code (186 atoms): 37 s on one H100.", "PBEsol single points of the grains' perfect crystals, in our DFT code (2 atoms): 12 s on one H100.", "RPBE relaxation of the bulk, in our DFT code (2 atoms): 13 s on one H200.", "RPBE single point of the bicrystal, in our DFT code (186 atoms): 39 s on one H100.", "RPBE single points of the grains' perfect crystals, in our DFT code (2 atoms): 14 s on one H100.", "r²SCAN transmission in our DFT code, 2 runs (268 to 271 atoms): 157 to 162 s each on one H100.", "PBEsol transmission in our DFT code (268 atoms): 101 s on one H100.", "LAK transmission in our DFT code (268 atoms): 164 s on one H100.", "PBEsol+SOC transmission in our DFT code (268 atoms): 550 s on one H100."]}